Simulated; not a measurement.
{"series": "N on O's site in Al2O3, at each charge, as a scatterer of heat", "what_changes": "the charge", "about": "These values are gathered from the members' own records, and the series may have further members that aren't given here. A pair of members is compared in the methods that have both. The methods disagree on it if two put it in opposite orders, each by more than any stated margin, and it's otherwise too close to tell if one is within that margin. Signs are counted likewise. A percentage is null where the mean size is within the margin. Agreement between methods doesn't show that they're right.", "quantities": [{"quantity": "the thermal resistivity that 1e20 defects per cm³ add at 300 K, in m K/kW", "methods_and_checks": ["Each value is from VASP's force constants in that method, our T-matrix for one defect, and phono3py's Boltzmann equation, with our own sum over the three lowest branches. HSE06 and PBEsol take part of their force constants from r²SCAN, so the three aren't independent. Scattering by free carriers is left out, and for dopants that give them the measured added resistivity is typically four times r²SCAN's. For other impurities r²SCAN's is typically off by a factor of 1.6, either way. Both missed our pass mark of 1.5. Defects nearly always lower the conductivity, so the tally of signs says little here."], "members": [{"member": "a charge of +5", "note": "In r²SCAN the guest has moved 1.5 Å off the site of the O that it replaces, so it isn't a plain substitution, and is more like an interstitial beside a vacancy.", "r²SCAN": 15.6, "HSE06": 15.9, "PBEsol": 17.0}, {"member": "a charge of 0", "r²SCAN": 0.746, "HSE06": 0.734, "PBEsol": 0.891}, {"member": "a charge of −1", "r²SCAN": 0.972, "HSE06": 0.984, "PBEsol": 0.997}], "agreement": {"all methods": {"on_each_member's_sign": {"agree": 3, "disagree": 0}, "on_each_pair's_order": {"agree": 3, "disagree": 0}}, "HSE06 against r²SCAN": {"on_each_member's_sign": {"agree": 3, "disagree": 0}, "on_each_pair's_order": {"agree": 3, "disagree": 0}, "mean_difference": 0.1, "mean_absolute_difference_as_percent_of_the_mean_size": 1.9, "mean_absolute_difference_in_changes_between_members_as_percent_of_their_mean_size": 2.1}, "PBEsol against r²SCAN": {"on_each_member's_sign": {"agree": 3, "disagree": 0}, "on_each_pair's_order": {"agree": 3, "disagree": 0}, "mean_difference": 0.523, "mean_absolute_difference_as_percent_of_the_mean_size": 9.1, "mean_absolute_difference_in_changes_between_members_as_percent_of_their_mean_size": 9.3}}}, {"quantity": "the fall in the conductivity, as a mean over directions, at 300 K with 1e20 defects per cm³, in per cent", "methods_and_checks": ["Each value is from VASP's force constants in that method, our T-matrix for one defect, and phono3py's Boltzmann equation, with our own sum over the three lowest branches. HSE06 and PBEsol take part of their force constants from r²SCAN, so the three aren't independent. Scattering by free carriers is left out, and for dopants that give them the measured added resistivity is typically four times r²SCAN's. For other impurities r²SCAN's is typically off by a factor of 1.6, either way. Both missed our pass mark of 1.5. Defects nearly always lower the conductivity, so the tally of signs says little here."], "members": [{"member": "a charge of +5", "note": "In r²SCAN the guest has moved 1.5 Å off the site of the O that it replaces, so it isn't a plain substitution, and is more like an interstitial beside a vacancy.", "r²SCAN": 37.7, "HSE06": 36.8, "PBEsol": 37.9}, {"member": "a charge of 0", "r²SCAN": 2.8, "HSE06": 2.6, "PBEsol": 3.1}, {"member": "a charge of −1", "r²SCAN": 3.6, "HSE06": 3.5, "PBEsol": 3.5}], "agreement": {"margin": 1.0, "all methods": {"on_each_member's_sign": {"agree": 3, "disagree": 0}, "on_each_pair's_order": {"agree": 2, "disagree": 0, "too_close_to_tell": 1}}, "HSE06 against r²SCAN": {"on_each_member's_sign": {"agree": 3, "disagree": 0}, "on_each_pair's_order": {"agree": 2, "disagree": 0, "too_close_to_tell": 1}, "mean_difference": -0.4, "mean_absolute_difference_as_percent_of_the_mean_size": 2.7, "mean_absolute_difference_in_changes_between_members_as_percent_of_their_mean_size": 2.3}, "PBEsol against r²SCAN": {"on_each_member's_sign": {"agree": 3, "disagree": 0}, "on_each_pair's_order": {"agree": 2, "disagree": 0, "too_close_to_tell": 1}, "mean_difference": 0.133, "mean_absolute_difference_as_percent_of_the_mean_size": 1.4, "mean_absolute_difference_in_changes_between_members_as_percent_of_their_mean_size": 1.1}}}, {"quantity": "the guest's mean stiffness against being moved alone, as a change in per cent from that of the atom that it replaces", "methods_and_checks": ["Each value is from VASP's force constants in that method, our T-matrix for one defect, and phono3py's Boltzmann equation, with our own sum over the three lowest branches. HSE06 and PBEsol take part of their force constants from r²SCAN, so the three aren't independent. Scattering by free carriers is left out, and for dopants that give them the measured added resistivity is typically four times r²SCAN's. For other impurities r²SCAN's is typically off by a factor of 1.6, either way. Both missed our pass mark of 1.5."], "members": [{"member": "a charge of +5", "note": "In r²SCAN the guest has moved 1.5 Å off the site of the O that it replaces, so it isn't a plain substitution, and is more like an interstitial beside a vacancy.", "r²SCAN": 93.0, "HSE06": 122.0, "PBEsol": 98.0}, {"member": "a charge of 0", "r²SCAN": -4.0, "HSE06": -4.0, "PBEsol": -3.0}, {"member": "a charge of −1", "r²SCAN": 50.0, "HSE06": 50.0, "PBEsol": 50.0}], "agreement": {"margin": 2.0, "all methods": {"on_each_member's_sign": {"agree": 3, "disagree": 0}, "on_each_pair's_order": {"agree": 3, "disagree": 0}}, "HSE06 against r²SCAN": {"on_each_member's_sign": {"agree": 3, "disagree": 0}, "on_each_pair's_order": {"agree": 3, "disagree": 0}, "mean_difference": 9.67, "mean_absolute_difference_as_percent_of_the_mean_size": 19.7, "mean_absolute_difference_in_changes_between_members_as_percent_of_their_mean_size": 29.9}, "PBEsol against r²SCAN": {"on_each_member's_sign": {"agree": 3, "disagree": 0}, "on_each_pair's_order": {"agree": 3, "disagree": 0}, "mean_difference": 2.0, "mean_absolute_difference_as_percent_of_the_mean_size": 4.1, "mean_absolute_difference_in_changes_between_members_as_percent_of_their_mean_size": 5.2}}}]}